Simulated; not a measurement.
{"formula": "In(OH)3", "space_group": "R-3", "property": "relaxed structure and ground state", "method": {"name": "r²SCAN", "program": "dft", "in_general": "The crystal is relaxed with density functional theory in a plane-wave PAW code, using r²SCAN, a meta-GGA functional, with spin. DFT starts from a learned potential's guess (PET-MAD or PET-OMat) where that lies near the starting structure, and from the starting structure too where the guess goes far. A few collinear magnetic orders are tried wherever a moment survives, and the relaxation keeps the starting symmetry unless such an order lowers it. All this is at 0 K, for perfectly ordered crystals, without zero-point energy, spin–orbit coupling, a Hubbard U or long-range dispersion forces.", "caveats": ["The real crystal is cubic, with each H in one of two places at random. This is an ordered model of it."]}, "structure": {"cell": {"a": 11.324, "c": 6.859}, "sites": [["In", "3a", 0, 0, 0], ["In", "9e", 0.5, 0, 0], ["O", "18f", 0.0074, 0.1629, 0.1759], ["O", "18f", 0.0528, 0.2732, 0.6037], ["H", "18f", 0.0235, 0.5992, 0.6505], ["H", "18f", 0.0734, 0.8807, 0.7382]], "relaxed_in": "r²SCAN", "starting_structure": "a calculated one from the Materials Project", "before_relaxation": {"space_group": "R-3", "cell": {"a": 11.299, "c": 6.842}, "sites": [["In", "3a", 0, 0, 0], ["In", "9e", 0.5, 0, 0], ["O", "18f", 0.0059, 0.1628, 0.1761], ["O", "18f", 0.0541, 0.2744, 0.6059], ["H", "18f", 0.0256, 0.6002, 0.6485], ["H", "18f", 0.0758, 0.8808, 0.7379]]}}, "values": {"volume_Å3_per_atom": 9.07, "density_g_per_cm3": 4.34, "formation_energy_eV_per_atom": -1.374, "cohesive_energy_eV_per_atom": 3.93, "band_gap_eV": 3.57, "least_direct_gap_eV": 3.67, "magnetic_order": "none"}, "notes_on_the_results": {"notes": ["Relaxed In(OH)₃: space group R-3, 28 atoms in the primitive cell, 9.07 Å³ per atom, 4.34 g/cm³", "Neighbours: In1 has 6 O at 2.17 Å [InO₆ octahedron]. In2 has 6 O (4 at 2.16 and 2 at 2.20 Å) [InO₆ octahedron, angles 86 to 94°]. O1 has 1 H at 0.99 Å and 2 In at 2.16 and 2.17 Å (In–O–In 134°). O2 has 1 H at 0.98 Å and 2 In at 2.16 and 2.20 Å (In–O–In 132°). H1 has 1 O at 0.98 Å, and faces 1 O at 1.87 Å (O–H···O 176°). H2 has 1 O at 0.99 Å, and faces 1 O at 1.71 Å (O–H···O 174°). The shortest In–In distance is 3.99 Å.", "Formation energy: −1.374 eV per atom, from tetragonal In (space group I4/mmm), O₂ molecules and H₂ molecules.", "Magnetism: no moments survive from a start with parallel spins.", "Band gap (r²SCAN): 3.57 eV, indirect, from the zone-boundary point k = (0, 1, 0.5) to Γ. The least direct gap is 3.67 eV, at Γ. Here k is in the reciprocal axes of the conventional cell."]}, "run_times": {"this_calculation": ["The learned potential PET-MAD, first guess at the structure, which DFT may not use (28 atoms): 15 s on 4 vCPUs (AMD EPYC).", "r²SCAN single point, 2 runs (28 atoms): 9 s (32 k-points, spin-polarised) and 10 s (175 k-points) on 4 vCPUs (Intel Xeon 6975P-C).", "r²SCAN relaxation (28 atoms, 32 k-points, 4 steps): 7 s on 4 vCPUs (AMD EPYC 9R45).", "r²SCAN single point with band energies, 2 runs (28 atoms, 32 k-points): 6 s (bands at 6 k-points) and 8 s (bands at 41 k-points) on 4 vCPUs.", "Together these used 3.7 vCPU-minutes."]}}